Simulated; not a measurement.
{"formula": "MgZr2As2", "space_group": "P4/mbm", "property": "orbital make-up of the electronic states", "method": {"name": "r²SCAN, with Löwdin's projections of the states", "program": "our DFT code", "known_error": "In our tests on 61 crystals, our DFT code and VASP agreed within 0.05 eV on a centre and 1 point on a share nine times in ten, but another choice of orbitals often changes a share by 10 to 60% of itself, and typically moves a centre by 0.1 eV, or by 0.3 for an early metal's d and 0.7 for a metal's p."}, "notes": ["Our DFT code projects the states on free atoms' orbitals, made orthogonal by Löwdin's method, and our own script averages over energy, so counts and shares are approximate.", "A shell's centre is the mean energy of the middle 80% of its filled states, over all its element's atoms, and its marks are the means around their 10% and 90% points. Its count includes its share of the bonds, so a formally empty shell has one too.", "Energies are from the Fermi level, and states are counted down to −17 eV. A shell may have gaps between its marks, so its centre is a mean and needn't be a level. Weight in a distant band can pull a mark far out, and the centre too.", "Densities of states are of both spins, and are converged to about 5%, except beside narrow peaks and in dips. Those at the Fermi level are averaged over about 0.1 eV, so beside a steep edge they take in its tail.", "The rest of the states lies in shells that aren't named, such as most elements' outer s, or in no orbital, as between the atoms. Most metals' empty p shells aren't projected on, so their neighbours' counts and shares take in part of that weight."], "values": {"filled_shells": {"Zr 4d": {"electrons_per_atom": 3.3, "centre_eV": -2.65, "lower_mark_eV": null, "upper_mark_eV": -0.3}, "As 4s": {"electrons_per_atom": 1.5, "centre_eV": -11.98, "lower_mark_eV": -12.8, "upper_mark_eV": -9.9}, "As 4p": {"electrons_per_atom": 3.9, "centre_eV": -4.06, "lower_mark_eV": -5.9, "upper_mark_eV": -2.1}}, "states_at_the_fermi_level_per_eV_per_atom": 0.29, "mean_states_per_eV_per_atom_in_ranges_from_the_fermi_level": {"−1.5 to 0 eV": 0.34, "−0.3 to 0 eV": 0.45, "0 to 0.3 eV": 0.41, "0 to 1.5 eV": 0.59}, "shares_at_the_fermi_level_percent": {"Zr 4d": 83, "As 4p": 6, "the rest": 10}, "states_at_the_fermi_level_per_eV_per_atom_of_its_element": {"Zr 4d": 0.59, "As 4s": 0.003, "As 4p": 0.043}}, "structure": {"cell": {"a": 7.343, "c": 3.606}, "sites": [["Mg", "2a", 0, 0, 0], ["Zr", "4h", 0.1448, 0.6448, 0.5], ["As", "4g", 0.3496, 0.8496, 0]], "relaxed_in": "r²SCAN", "starting_structure": "a calculated one from the Alexandria database"}, "ground_state": {"method": "r²SCAN", "program": "our DFT code", "energy_above_hull_meV_per_atom": 106, "magnetic_order": "none"}, "notes_on_the_results": {"notes": ["Part of Zr 4d lies far down, among the s bands, which pull its lower mark down to −7.4 eV, so that isn't given as a value.", "Within 1.5 eV of the Fermi level the density of states, per eV and atom and averaged over about 0.1 eV, is highest (0.94) at +1.10 eV. Within 1.5 eV of the Fermi level it is lowest (0.13) at −1.15 eV."]}, "run_times": {"this_property": ["Our DFT code, r²SCAN single point with density of states (10 atoms, 250 k-points, 1,458-point k-mesh for the density of states): 14 s on 16 vCPUs (Intel Xeon)."]}}